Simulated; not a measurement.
{"formula": "CeCoOs", "space_group": "Imma", "property": "orbital make-up of the electronic states", "method": {"name": "r²SCAN, with Löwdin's projections of the states", "program": "our DFT code", "known_error": "In our tests on 61 crystals, our DFT code and VASP agreed within 0.05 eV on a centre and 1 point on a share nine times in ten, but another choice of orbitals often changes a share by 10 to 60% of itself, and typically moves a centre by 0.1 eV, or by 0.3 for an early metal's d and 0.7 for a metal's p."}, "notes": ["Our DFT code projects the states on free atoms' orbitals, made orthogonal by Löwdin's method, and our own script averages over energy, so counts and shares are approximate.", "A shell's centre is the mean energy of the middle 80% of its filled states, over all its element's atoms, and its marks are the means around their 10% and 90% points. Its count includes its share of the bonds, so a formally empty shell has one too.", "Energies are from the Fermi level, and states are counted down to −12 eV, or −17 for Ce 5d. A shell may have gaps between its marks, so its centre is a mean and needn't be a level. Weight in a distant band can pull a mark far out, and the centre too.", "Densities of states are of both spins, and are converged to about 5%, except beside narrow peaks and in dips. Those at the Fermi level are averaged over about 0.1 eV, so beside a steep edge they take in its tail.", "The rest of the states lies in shells that aren't named, such as most elements' outer s, or in no orbital, as between the atoms. Most metals' empty p shells aren't projected on, so their neighbours' counts and shares take in part of that weight.", "The d shell of Ce is wide enough to take in part of the neighbours' states, so its weight in the filled states and at the Fermi level can be too high.", "These states are calculated without spin–orbit coupling, which would split Ce 4f and Os 5d.", "The remaining notes are on the crystal's structure and ground state.", "r²SCAN leaves the 4f electron of trivalent Ce at the Fermi level, which can make an insulator a metal. A partly filled 4f shell has several states in r²SCAN, and a calculation can end in one that is up to 0.1 eV per atom above the lowest. r²SCAN puts the magnetic metals Cr, Fe and Co too low in energy beside many of their compounds, so one that has been made can seem unstable, most of all where that element is among its competing phases.", "r²SCAN can give a metal moments that are too large, or that the real one lacks, and can choose the wrong order."], "structure": {"cell": {"a": 5.167, "b": 5.158, "c": 7.611}, "sites": [["Ce", "4e", 0, 0.25, 0.621], ["Co", "4a", 0, 0, 0], ["Os", "4c", 0.25, 0.25, 0.25]], "relaxed_in": "r²SCAN", "starting_structure": "a calculated one from the Alexandria database"}, "values": {"filled_shells": {"Ce 5d": {"electrons_per_atom": 2.6, "centre_eV": -2.8, "lower_mark_eV": -5.1, "upper_mark_eV": -0.7}, "Ce 4f": {"electrons_per_atom": 1.1, "centre_eV": -1.02, "lower_mark_eV": -3.1, "upper_mark_eV": -0.1}, "Co 3d": {"electrons_per_atom": 7.7, "centre_eV": -2.25, "lower_mark_eV": -3.9, "upper_mark_eV": -0.7}, "Os 5d": {"electrons_per_atom": 6.9, "centre_eV": -2.88, "lower_mark_eV": -4.9, "upper_mark_eV": -1.0}}, "states_at_the_fermi_level_per_eV_per_atom": 1.07, "mean_states_per_eV_per_atom_in_ranges_from_the_fermi_level": {"−1.5 to 0 eV": 1.19, "−0.3 to 0 eV": 0.97, "0 to 0.3 eV": 1.52, "0 to 1.5 eV": 3.48}, "shares_at_the_fermi_level_percent": {"Ce 4f": 47, "Ce 5d": 16, "Co 3d": 14, "Os 5d": 14, "the rest": 9}, "states_at_the_fermi_level_per_eV_per_atom_of_its_element": {"Ce 5d": 0.5, "Ce 4f": 1.51, "Co 3d": 0.46, "Os 5d": 0.44}}, "ground_state": {"method": "r²SCAN", "program": "our DFT code", "energy_above_hull_meV_per_atom": 18, "magnetic_order": "ferrimagnetic"}, "notes_on_the_results": {"notes": ["Within 1.5 eV of the Fermi level the density of states, per eV and atom and averaged over about 0.1 eV, is highest (5.46) at +0.70 eV. It stays above half of that from +0.33 to +1.38 eV. Within 1.5 eV of the Fermi level it is lowest (0.92) at −0.10 eV."]}, "run_times": {"this_property": ["Our DFT code, r²SCAN single point with density of states (6 atoms, 9×9×9 k-mesh, 17×17×17 k-mesh for the density of states, spin-polarised): 90 s on 16 vCPUs (Intel Xeon)."]}}